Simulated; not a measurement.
{"formula": "V2InSn2", "space_group": "Cmce", "property": "magnetic ground state among collinear orders", "method": {"name": "r²SCAN", "program": "dft", "known_error": "On metals of V to Ni other than oxides and halides in our tests, it told rightly whether a magnet has a net moment or is an antiferromagnet in 82 of 96, made strong magnets' net moments 14% too large on average, and gave moments to 13 of 22 that have no magnetic order. Its competing phases and elements may have used any of our builds. Put on one zero, their energies agreed within 0.13 meV per atom in nine of ten, but about one magnetic run in fifty ended in another state."}, "notes": ["The moments are spins alone, and a site's is that within a sphere whose radius is about 0.4 of its atom's shortest bond.", "A label such as V1 counts that element's sites, in the structure's order.", "The values with spin–orbit coupling rest on a further run, with no atom moved and the spins started along c. All the others leave it out.", "r²SCAN puts grey tin, the reference for Sn, about 0.1 eV per atom too far below white tin, the metal (against the real difference in Mehl et al., arXiv:2010.07168). So a metal's formation energy can be about 0.1 eV too high for each Sn atom, as our fit to measured intermetallics also finds, with a wide scatter. That changes its energy above the hull only where elemental Sn is a competing phase.", "Plain r²SCAN's moments in the antiferromagnetic metals that we tested were about right where the measured ones are large, but 1 to 2 μB too high where those are about 2 μB or less. Plain r²SCAN also gives moments, small or large, to many metals that have no magnetic order.", "r²SCAN's large moments on V made several metals' volumes over 5% too large in our tests."], "caution": "Some of these results are doubtful; see the notes after them.", "values": {"magnetic_order": "antiferromagnetic", "kind_of_order_is_decided_in_this_method": true, "net_moment_μB_per_formula_unit": 0.0, "site_moments_μB": {"V1": [1.98, -1.98], "V2": [1.88, -1.88]}, "with_spin_orbit": {"sizes_of_spin_moments_μB": {"V": 1.92}}, "without_it_on_the_same_k_points": {"sizes_of_spin_moments_μB": {"V": 1.93}}, "list_of_orders": [{"order": "spins opposed in all of the V1–V1 pairs at 2.87 Å, half of the V1–V2 pairs at 3.07 Å, all of the V2–V2 pairs at 3.41 Å and all at 7.33 Å", "energy_meV_per_magnetic_atom": -110}, {"order": "the ground state's order (spins opposed in all of the V1–V1 pairs at 2.87 Å, half of the V1–V2 pairs at 3.07 Å, none of the V2–V2 pairs at 3.41 Å and none at 7.33 Å)", "energy_meV_per_magnetic_atom": -102}, {"order": "spins opposed in all of the V1–V1 pairs at 2.87 Å, half of the V1–V2 pairs at 3.07 Å, all of the V2–V2 pairs at 3.41 Å and none at 7.33 Å", "energy_meV_per_magnetic_atom": -95}, {"order": "spins opposed in none of the V1–V1 pairs at 2.87 Å, all of the V1–V2 pairs at 3.07 Å, none of the V2–V2 pairs at 3.41 Å and none at 7.33 Å", "energy_meV_per_magnetic_atom": 0}]}, "structure": {"cell": {"a": 5.764, "b": 20.103, "c": 6.869}, "sites": [["V", "8e", 0.25, 0.1669, 0.25], ["V", "8f", 0, 0.0855, 0.5503], ["In", "8e", 0.25, 0.0201, 0.25], ["Sn", "8f", 0, 0.118, 0.9343], ["Sn", "8f", 0, 0.2236, 0.5769]], "relaxed_in": "r²SCAN", "starting_structure": "a calculated one from the Open Quantum Materials Database"}, "ground_state": {"method": "r²SCAN", "program": "dft", "energy_above_hull_meV_per_atom": 66}, "notes_on_the_results": {"notes": ["By their coarse meshes of k-points, the list's energies can be several meV off.", "Spins are opposed in all of the V1–V1 pairs at 2.88 Å and in half of the V1–V2 pairs at 3.00 Å. The spins form (110) layers 0.9 to 1.8 Å apart, two up and two down.", "This is the lowest state found from 52 collinear starts. The list's distances and energies, per V, are from rougher runs with fewer k-points, on one structure close to the final one. With the two compared states relaxed and with the full k-points, this state lies 54 meV per V below the state that parallel spins led to. The order that is lowest in the list ends 1.7 meV per V above this one. Some spins of a parallel start turned over by themselves, so there is no relaxed parallel state to compare with. The list leaves out further states, from −89 up.", "In its magnetic order, a distortion strains the crystal by up to 1.0% and shifts atoms by up to 0.10 Å, which is averaged out in the structure that is given."]}}